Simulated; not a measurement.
{"formula": "PtInSb", "space_group": "F-43m", "property": "band gap", "method": {"name": "HSE06, without phonons or spin–orbit coupling, but for the values that name the coupling", "program": "dft", "known_error": "In our tests HSE06 closed several narrow gaps, of up to 0.3 eV, and an optical one of 0.75 eV. A zero can also be false where the real crystal has a lower symmetry."}, "values": {"band_gap_eV": 0.0, "band_gap_with_spin_orbit_eV": 0.0}, "structure": {"cell": {"a": 6.477}, "sites": [["Pt", "4a", 0, 0, 0], ["In", "4c", 0.25, 0.25, 0.25], ["Sb", "4d", 0.75, 0.75, 0.75]], "relaxed_in": "r²SCAN", "starting_structure": "a calculated one from the Open Quantum Materials Database"}, "ground_state": {"method": "r²SCAN", "program": "dft", "energy_above_hull_meV_per_atom": 110, "band_gap_eV": 0.0, "band_gap_with_spin_orbit_eV": 0.0, "magnetic_order": "none"}, "notes_on_the_results": {"notes": ["When HSE06 is made self-consistent with spin–orbit coupling, there is still no gap."]}, "run_times": {"this_property": ["HSE06 single point with band energies (3 atoms, 6×6×6 k-mesh, bands at 4 k-points): 13 s on 16 vCPUs (AMD EPYC).", "r²SCAN+SOC single point with band energies (3 atoms, 7×7×7 k-mesh, with a search for the band edges over many further k-points): 7 s on 4 vCPUs (AMD EPYC).", "HSE06+SOC single point with band energies (3 atoms, 6×6×6 k-mesh, bands at 2 k-points): 59 s on 16 vCPUs (AMD EPYC).", "Together these used 20 vCPU-minutes."]}}